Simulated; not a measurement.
{"material": "Pm-3m YZn(100) on Im-3m Mo(100)", "family": "joints between two conductors", "design": {"substrate": "Mo", "film": "YZn", "fit": 1}, "method": "One abrupt interface between two stoichiometric slabs in vacuum, at 0 K, with the film strained to the substrate. Indices are on the axes of each space group's standard setting. Each crystal was relaxed beforehand in r²SCAN+rVV10 in VASP. The learned potential PET-MAD ranked its faces and endings, and with D3 chose the arrangement, and but for magnetic metals and some other magnets set the film's thinning and inner displacements and each slab's far face, which DFT holds as they are. r²SCAN+rVV10 in our DFT code (PAW, 480 eV, dipole correction) relaxed up to 6 Å on each side of the interface, and the same atoms of each slab alone, for up to three pairs of endings. The values are those of the pair with the highest work of separation less the cost of its two cuts, which is the potential's less what the bare slabs gain in DFT.", "check_against_measurements": {"summary": "The works were compared with published values for 30 pairs. The 6 pairs of solid elements, whose values rest on estimated surface energies, were 0.27 J/m² off (root mean square), but the 24 of a metal on a carbide, nitride or boride, mostly measured as liquid drops and then raised by 28% (the median by which the solid metals' calculated surface energies exceed their liquids' measured surface tensions), were 1.3 J/m² too high on average, and their differences hardly beat predicting none (1.15 against 1.26 J/m²). The work functions of 41 faces, nearly all of elements, were 0.31 eV off, and 0.11 eV too low on average. Works between other compounds, and the distance, are unchecked. About a fifth of the library was added after this comparison: most of its magnets, ordered alloys and semimetals, every crystal of over 24 atoms, and those with Pr, Nd or a noble gas.", "properties": {"work of separation": {"bar": "missed, with an error in a change of 1.18 J/m², against a bar of 0.45 and 1.44 for predicting no change", "least_change_taken_as_resolved": "1.45 J/m²"}, "contact potential": {"bar": "missed, with an error in a change of 0.41 eV, against a bar of 0.30 and 0.82 for predicting no change", "least_change_taken_as_resolved": "0.45 eV"}}}, "warnings": ["Nothing tests how far the two crystals would react in time, or whether this interface could be grown. Other faces, endings or oxygen contents can give very different values."], "substrate": {"formula": "Mo", "space_group": "Im-3m", "lattice_lengths_A": [3.149, 3.149, 3.149], "face": "(100)", "cells_in_the_ending": 1, "outer_planes_before_relaxing": "Mo, Mo at 1.6 Å", "bare_work_function_eV": 3.89}, "film": {"formula": "YZn", "space_group": "Pm-3m", "lattice_lengths_A": [3.553, 3.553, 3.553], "face": "(100)", "cells_in_the_ending": 1, "outer_planes_before_relaxing": "Zn, Y at 1.8 Å", "on_the_relaxed_bare_face": "each element's outermost atom lies at a depth of 0.0 Å for Zn and 1.3 Å for Y", "note": "The lattice lengths are the unstrained crystal's, and the bare levels the strained film's.", "bare_work_function_eV": 4.19}, "fit": "4 cells of YZn(100) on 5 of Mo(100), with [001] along [02-1], in 49.6 Å² and 72 atoms; the film is strained by −0.9% and −0.9% in the plane and +0.9% along its normal", "values": {"work_of_separation_J_per_m2": 3.97, "shortest_distance_across_A": 2.55, "contact_potential_eV": 0.3}, "standard_errors": {}, "definitions": {"work_of_separation_J_per_m2": "The energy to part the interface into two relaxed slabs, with the film still strained.", "shortest_distance_across_A": "The shortest distance between an atom of the substrate and one of the film.", "contact_potential_eV": "The film's work function less the substrate's, on the bare faces that join."}, "search": ["the learned potential PET-MAD, with D3's dispersion, relaxed 32 placings of 2 pairs of endings, and has a work of separation of 3.88 J/m² for this one", "YZn ends, before relaxing and in one cell of its face, in Zn, Y at 1.8 Å"], "other_endings": ["in the same DFT with YZn ending in Y, Zn at 1.8 Å, which ranks 0.76 J/m² behind: contact potential −0.67 eV and work of separation 3.26 J/m², with a bare work function of 3.22 eV for YZn and Y–Mo nearest across (its joined cell's furthest atom, of Y, moved 0.74 Å)"], "bonding": "shortest distance across 2.55 Å (Zn–Mo, the film's atom first); contacts within 1.17 times their covalent radii and 0.7 Å of both atoms' shortest: Zn–Mo 40.3 per nm² at 2.55–2.95 Å, Y–Mo 2.0 per nm² at 3.79 Å", "structure": {"cell_A": [[3.149, 6.298, 0.0], [-6.298, 3.149, 0.0], [0.0, 0.0, 38.4]], "symbols": "Mo Mo Mo Mo Mo Mo Mo Mo Mo Mo Mo Mo Mo Mo Mo Mo Mo Mo Mo Mo Mo Mo Mo Mo Mo Mo Mo Mo Mo Mo Mo Mo Mo Mo Mo Mo Mo Mo Mo Mo Y Zn Y Zn Y Zn Y Zn Y Zn Y Zn Y Zn Y Zn Y Zn Y Zn Y Zn Y Zn Y Zn Y Zn Y Zn Y Zn", "substrate_atoms": 40, "positions_from_the_learned_potential_A": [[-1.56, 4.73, 6.8], [-3.15, 3.15, 8.16], [-1.57, 4.72, 9.82], [-3.15, 3.15, 11.35], [-1.58, 4.72, 12.96], [-3.15, 3.15, 14.49], [-1.57, 4.74, 16.11], [-3.22, 3.27, 17.6], [-1.56, 7.88, 6.8], [-3.15, 6.3, 8.16], [-1.57, 7.87, 9.82], [-3.15, 6.3, 11.35], [-1.57, 7.87, 12.97], [-3.14, 6.3, 14.49], [-1.57, 7.87, 16.2], [-3.07, 6.19, 17.6], [-4.71, 4.73, 6.8], [-6.29, 3.15, 8.16], [-4.72, 4.72, 9.82], [0.0, 0.0, 11.35], [-4.72, 4.72, 12.96], [-3.14, 9.44, 14.49], [-4.73, 4.71, 16.11], [3.04, 6.23, 17.6], [1.58, 4.73, 6.8], [0.0, 3.15, 8.16], [1.58, 4.72, 9.82], [0.0, 3.15, 11.35], [1.57, 4.72, 12.96], [0.0, 3.15, 14.45], [1.59, 4.72, 16.11], [0.01, 3.16, 17.44], [-1.56, 1.58, 6.8], [0.0, 6.3, 8.16], [-1.57, 1.58, 9.82], [0.0, 6.3, 11.35], [-1.58, 1.57, 12.95], [-0.0, 6.31, 14.49], [-1.58, 1.58, 16.11], [0.12, 6.38, 17.6], [0.01, 3.16, 31.6], [-3.92, 7.1, 29.94], [0.01, 3.17, 28.09], [-3.92, 7.1, 26.32], [0.01, 3.17, 24.52], [-3.74, 7.16, 22.72], [0.0, 3.17, 21.14], [1.65, 4.42, 19.03], [1.59, 6.31, 31.6], [-5.5, 3.95, 29.94], [1.59, 6.32, 28.09], [-5.5, 3.96, 26.32], [1.59, 6.32, 24.52], [-5.43, 3.79, 22.73], [1.61, 6.31, 21.09], [-5.03, 4.66, 19.04], [-3.14, 4.74, 31.6], [-0.77, 5.53, 29.94], [-3.14, 4.74, 28.09], [-0.77, 5.53, 26.32], [-3.13, 4.74, 24.52], [-0.84, 5.73, 22.7], [-3.15, 4.74, 21.08], [-1.26, 4.8, 19.03], [-1.56, 7.88, 31.6], [-2.35, 2.38, 29.94], [-1.56, 7.89, 28.09], [-2.35, 2.38, 26.32], [-1.56, 7.89, 24.52], [-2.53, 2.31, 22.7], [-1.56, 7.87, 19.99], [-1.64, 1.9, 19.03]], "relaxed_positions_A": [[-1.56, 4.73, 6.8], [-3.15, 3.15, 8.16], [-1.57, 4.72, 9.82], [-3.15, 3.15, 11.35], [-1.57, 4.73, 12.97], [-3.16, 3.15, 14.48], [-1.57, 4.74, 16.09], [-3.22, 3.25, 17.57], [-1.56, 7.88, 6.8], [-3.15, 6.3, 8.16], [-1.57, 7.87, 9.82], [-3.15, 6.3, 11.35], [-1.57, 7.87, 12.98], [-3.13, 6.3, 14.48], [-1.57, 7.87, 16.17], [-3.08, 6.2, 17.57], [-4.71, 4.73, 6.8], [-6.29, 3.15, 8.16], [-4.72, 4.72, 9.82], [0.0, 0.0, 11.35], [-4.73, 4.72, 12.97], [-3.15, 9.43, 14.48], [-4.73, 4.71, 16.09], [3.05, 6.23, 17.57], [1.58, 4.73, 6.8], [0.0, 3.15, 8.16], [1.58, 4.72, 9.82], [0.0, 3.15, 11.35], [1.58, 4.72, 12.97], [0.0, 3.15, 14.44], [1.59, 4.72, 16.09], [0.0, 3.15, 17.43], [-1.56, 1.58, 6.8], [0.0, 6.3, 8.16], [-1.57, 1.58, 9.82], [0.0, 6.3, 11.35], [-1.58, 1.58, 12.97], [0.0, 6.31, 14.48], [-1.59, 1.58, 16.09], [0.1, 6.37, 17.57], [0.0, 3.15, 31.67], [-3.93, 7.09, 30.01], [0.01, 3.16, 28.16], [-3.93, 7.1, 26.39], [0.01, 3.16, 24.6], [-3.76, 7.16, 22.77], [0.0, 3.16, 21.16], [1.65, 4.44, 19.02], [1.58, 6.3, 31.67], [-5.5, 3.94, 30.01], [1.58, 6.31, 28.16], [-5.5, 3.95, 26.39], [1.58, 6.31, 24.6], [-5.44, 3.77, 22.77], [1.59, 6.31, 21.13], [-5.01, 4.66, 19.02], [-3.14, 4.73, 31.67], [-0.78, 5.52, 30.01], [-3.14, 4.73, 28.16], [-0.78, 5.52, 26.39], [-3.14, 4.73, 24.6], [-0.84, 5.7, 22.76], [-3.15, 4.73, 21.13], [-1.29, 4.79, 19.01], [-1.57, 7.87, 31.67], [-2.36, 2.37, 30.01], [-1.57, 7.88, 28.16], [-2.35, 2.37, 26.39], [-1.57, 7.88, 24.6], [-2.53, 2.31, 22.76], [-1.57, 7.88, 19.96], [-1.64, 1.87, 19.02]], "largest_force_eV_per_A": 0.071}, "run_times": ["structure search with the learned potential PET-MAD and D3 (72 atoms): 106 s on 16 vCPUs (AMD EPYC).", "r²SCAN+rVV10 relaxation of a slab in our DFT code, 4 runs (32 to 72 atoms): 23 to 94 s each on 16 vCPUs (AMD EPYC, Intel Xeon).", "r²SCAN+rVV10 single point of a slab in our DFT code, 4 runs (32 to 72 atoms): 23 to 563 s each on 16 vCPUs (AMD EPYC, Intel Xeon).", "r²SCAN+rVV10 relaxation of a slab in our DFT code (32 atoms): 104 s on 16 vCPUs (Intel Xeon).", "r²SCAN+rVV10 single point of a slab in our DFT code (32 atoms): 166 s on 16 vCPUs (Intel Xeon)."]}